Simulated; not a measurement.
{"material": "amorphous Sb₂₉Se₇₁", "nominal_atomic_percent": {"Sb": 29.0, "Se": 71.0}, "how_its_cells_were_made": "A learned potential (a NEP) cooled 6 melts of about 100 atoms (starting temperature 1200 K) at 0.7 to 2.1 K/ps, under 0.3 GPa, and another, PET-MAD, annealed them. VASP, in r²SCAN+rVV10 without spin, then relaxed each glass's atoms and volume at 0 K. The melts were cooled under a load, which was chosen to bring six trial glasses near their measured densities. So fast a quench leaves more disorder than a real glass has, and the composition may really crystallise or unmix.", "cell": "Number 6 of 6. One cell's values scatter about the glass's.", "atoms_in_the_cell": {"Sb": 30, "Se": 73}, "structure": {"method": "A learned potential's quench, last relaxed in r²SCAN+rVV10 by our DFT code.", "cubic_cell_side_angstrom": 14.579, "positions_angstrom": {"Sb": [[5.51, 13.96, 2.13], [1.04, 0.44, 2.35], [11.27, 8.96, 3.26], [4.94, 4.61, 6.16], [4.67, 10.94, 13.43], [11.1, 11.9, 1.09], [14.1, 14.17, 10.01], [3.35, 3.56, 10.07], [13.21, 14.04, 4.89], [7.85, 8.4, 7.53], [11.26, 1.83, 9.58], [9.42, 8.26, 13.42], [14.11, 5.93, 2.81], [5.46, 3.15, 1.93], [3.9, 7.89, 1.02], [2.09, 2.15, 7.0], [2.57, 8.18, 11.25], [6.82, 5.38, 9.46], [0.49, 9.73, 3.63], [4.73, 0.87, 13.14], [11.07, 5.63, 5.5], [8.84, 12.55, 6.27], [4.78, 11.08, 9.51], [11.59, 14.2, 12.91], [7.43, 6.29, 4.0], [14.49, 3.4, 14.47], [10.74, 4.85, 13.68], [5.36, 11.61, 5.85], [11.27, 6.44, 9.87], [4.07, 4.76, 13.57]], "Se": [[7.71, 11.12, 8.16], [2.38, 1.26, 11.56], [1.56, 7.37, 3.73], [7.1, 7.89, 10.08], [12.48, 10.32, 11.61], [9.6, 9.73, 1.3], [6.67, 13.88, 5.73], [6.87, 1.32, 0.69], [14.03, 12.93, 2.64], [9.51, 13.08, 13.99], [8.61, 2.43, 6.61], [2.2, 9.81, 0.32], [13.08, 2.42, 11.53], [12.31, 10.98, 8.45], [13.22, 0.91, 7.96], [9.23, 5.97, 11.51], [10.77, 6.42, 2.97], [4.48, 8.76, 8.01], [4.48, 2.04, 8.11], [1.27, 4.12, 2.05], [10.17, 10.08, 11.67], [3.67, 13.62, 0.26], [12.19, 3.8, 1.08], [7.47, 12.9, 11.32], [9.38, 0.76, 7.96], [11.09, 0.68, 2.24], [13.4, 9.23, 1.71], [10.42, 8.15, 7.96], [4.26, 5.74, 8.8], [11.58, 4.32, 8.39], [3.12, 2.49, 14.48], [10.06, 13.27, 3.16], [6.96, 10.69, 11.94], [10.99, 13.82, 10.42], [13.54, 5.09, 5.28], [11.71, 7.29, 13.97], [2.29, 9.09, 7.15], [9.47, 2.2, 2.93], [13.43, 9.0, 5.59], [1.03, 8.41, 13.39], [12.75, 4.69, 11.87], [2.61, 4.07, 5.26], [5.31, 9.58, 2.48], [13.17, 11.99, 13.14], [2.14, 14.56, 9.58], [12.21, 11.0, 6.09], [14.44, 11.75, 9.07], [2.67, 10.87, 11.05], [5.08, 8.26, 13.29], [0.72, 13.04, 6.21], [2.13, 5.18, 11.95], [5.65, 3.6, 11.9], [7.16, 6.78, 1.38], [1.06, 3.65, 8.86], [5.35, 13.64, 10.8], [3.65, 12.41, 7.62], [14.28, 1.73, 4.21], [14.25, 0.84, 0.13], [1.16, 7.2, 7.99], [8.15, 4.91, 0.35], [3.59, 12.26, 3.87], [8.13, 11.08, 4.2], [4.36, 1.36, 3.42], [0.21, 7.98, 9.99], [7.85, 5.65, 7.09], [9.77, 2.32, 13.22], [8.67, 8.89, 4.8], [9.04, 2.45, 11.07], [6.96, 3.67, 4.04], [2.44, 14.04, 5.0], [5.01, 6.86, 4.72], [10.43, 2.8, 5.09], [6.46, 10.84, 0.85]]}}, "density": {"method": "The volume that VASP's r²SCAN+rVV10 gave after the learned potential's quench.", "known_error": "It was about 4% under the measured density in 32 chalcogenide glasses and films.", "g_per_cm3": 5.05}, "thermal_conductivity": {"method": "Calculated by the harmonic theory of Allen and Feldman, in r²SCAN+rVV10 without spin, by our plane-wave PAW DFT code. That relaxed the cell's atoms again at its volume, to 0.003 eV/Å, and found its force constants by perturbation theory, at 300 eV and Γ. They were interpolated to 4×4×4 wavevectors. The long-ranged forces of the Born charges are left out in this cell, where the filled and empty levels at that k-point, which may be a defect's, lie within 0.5 eV, and the levels there are smeared by 0.05 eV. A mode's diffusivity sums its couplings to the others by the heat flux, and we gave that sum's delta function a Gaussian's standard deviation of 0.32 meV, which is four spacings of the lower half of the modes. The modes have Bose–Einstein statistics, and the structure is frozen at every temperature. Anharmonicity, the long free paths of sound waves, any electrons' heat and a film's interfaces are left out.", "known_error": "It usually reads low, and it failed its check on changes. For about 35 chalcogenide glasses and films at room temperature, it gave a median of about 0.75 of the measured value, and 0.6 to 1.15 for eight in ten. Most bulk selenides read about 0.7, as did Ge₂Sb₂Te₅, the best-measured film, while one laboratory's films and two Te-rich glasses mostly read high. It followed the changes among bulk Ge–Ga–Se glasses, but among like tellurides it did worse than assuming none. Other temperatures are unchecked, and many such glasses soften or crystallise below 600 K.", "at_300_k_w_per_m_k": 0.156, "along_x_y_and_z_at_300_k_w_per_m_k": [0.116, 0.165, 0.187], "by_temperature_w_per_m_k": {"100 K": 0.143, "150 K": 0.151, "200 K": 0.154, "250 K": 0.155, "300 K": 0.156, "400 K": 0.157, "500 K": 0.157, "600 K": 0.157}}, "notes_on_the_results": {"remarks": ["1 of the 6 melts showed Bragg peaks at first, and ended amorphous only when cooled again, faster."]}, "run_times": ["r²SCAN+rVV10 relaxation, perturbation theory and Allen–Feldman sums in our DFT code (103 atoms): 1,091 s on 16 vCPUs (AMD EPYC)."]}